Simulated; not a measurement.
{"formula": "Sr2ZnGeSi2", "space_group": "P6_3/mmc", "property": "electric field gradients and quadrupole couplings", "method": {"name": "r²SCAN", "program": "dft", "known_error": "In our tests on 74 crystals, 83 quadrupole couplings of various elements lay typically 10% from the measured ones, and within 25% four times in five, though small ones can be far off."}, "notes": ["The gradients are for atoms at rest. Vzz is the tensor's principal value of largest size. A coupling is the size of eQVzz/h, for the isotope's tabulated quadrupole moment Q (Stone, IAEA, INDC(NDS)-0833, 2021)."], "caution": "Some of these results are doubtful; see the notes after them.", "structure": {"cell": {"a": 4.181, "c": 18.853}, "sites": [["Sr", "4e", 0, 0, 0.1276], ["Zn", "2c", "1/3", "2/3", 0.25], ["Ge", "2d", "1/3", "2/3", 0.75], ["Si", "4f", "1/3", "2/3", 0.0165]], "relaxed_in": "r²SCAN", "starting_structure": "a calculated one, made by putting other elements into a structure from the Materials Project or the Crystallography Open Database and relaxing it with the learned potential PET-OMat"}, "values": {"sites": {"Sr": {"Vzz_1e21_V_per_m2": null}, "Zn": {"Vzz_1e21_V_per_m2": 10.8, "asymmetry": 0.0, "Vzz_axis": "along c", "isotope": "67Zn", "quadrupole_coupling_size_MHz": 32.0, "highest_NQR_line_MHz": 9.6}, "Ge": {"Vzz_1e21_V_per_m2": null}, "Si": {"Vzz_1e21_V_per_m2": -3.48, "asymmetry": 0.0}}}, "ground_state": {"method": "r²SCAN", "program": "dft", "energy_above_hull_meV_per_atom": 43, "magnetic_order": "none"}, "notes_on_the_results": {"notes": ["In 10²¹ V/m², Vzz comes out as +0.28 (asymmetry 0.00) at Sr and −0.01 (asymmetry 0.00) at Ge. That isn't given as a value, since it changes much with the k-points.", "At Si, a coarser mesh of k-points may change the gradient by up to a quarter, or by 0.04 × 10²¹ V/m² where it is small."]}, "run_times": {"this_property": ["r²SCAN single point with electric field gradients (12 atoms, 900 k-points): 10 s on 16 vCPUs (AMD EPYC).", "r²SCAN single point with electric field gradients (12 atoms, 432 k-points): 21 s on 4 vCPUs (AMD EPYC).", "Together these used 4.1 vCPU-minutes."]}}